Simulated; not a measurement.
{"formula": "Na3In3TcO8", "space_group": "R-3m", "property": "refractive index and optical absorption", "method": {"name": "r²SCAN by independent particles, moved to HSE06's gap, without excitons, local fields, phonons or spin–orbit coupling", "program": "dft", "known_error": "We have no test on magnets, and in our tests on 54 other crystals with direct gaps over 1.2 eV, it missed the refractive index measured below the gap by 3% on average."}, "notes": ["In a magnet one shift for all transitions is crude, and those within an ion's own shell, which colour many such crystals, are missing.", "Spin–orbit coupling, which is left out, may change the gap and this spectrum.", "The onsets share the error of HSE06's gap. In our one test on a magnet of a 4d or 5d metal HSE06's gap was about 2 eV wider than the measured one, and in 44 magnetic insulators of 3d metals it missed by 0.7 eV on average.", "The remaining notes are on the crystal's structure and ground state.", "r²SCAN can choose the wrong magnetic order, or give one to a crystal that really has none."], "caution": "Some of these results are doubtful; see the notes after them.", "values": {"refractive_index_at_long_wavelengths": 1.93, "electronic_permittivity": 3.72, "refractive_index_at_589_nm": 1.98, "refractive_index_at_589_nm_by_polarisation": {"across c": 2.04, "along c": 1.85}, "birefringence_at_long_wavelengths": 0.169, "birefringence_at_589_nm": 0.198, "abbe_number": 23, "onset_of_direct_absorption_at_1_per_μm_eV": 3.32, "onset_above_band_gap_eV": 0.39, "onset_of_direct_absorption_at_10_per_μm_eV": 4.92, "direct_absorption_at_589_nm_per_μm": 0, "efficiency_of_an_ideal_solar_cell_0.5_μm_thick_by_direct_absorption_percent": 2.2}, "structure": {"cell": {"a": 6.427, "c": 16.348}, "sites": [["Na", "9d", 0.5, 0, 0.5], ["In", "9e", 0.5, 0, 0], ["Tc", "3a", 0, 0, 0], ["O", "6c", 0, 0, 0.2632], ["O", "18h", 0.155, 0.845, 0.0665]], "relaxed_in": "r²SCAN", "starting_structure": "a calculated one from the Alexandria database"}, "ground_state": {"method": "r²SCAN", "program": "dft", "energy_above_hull_meV_per_atom": 20, "magnetic_order": "antiferromagnetic"}, "notes_on_the_results": {"notes": ["Every transition is moved up by 1.13 eV, which makes the least direct gap 2.93 eV, as in HSE06. That is also its band gap.", "The transition across r²SCAN's least direct gap is forbidden or nearly so: its Kane energy 2|p|²/m is under 0.01 eV. The first transition at that point whose mean Kane energy is 1 eV or more lies 1.90 eV higher.", "Direct absorption that is under 1 per μm, but can still matter in a thick piece, begins at the least direct gap of 2.93 eV.", "Some polarisation reaches 1 per μm at 3.22 eV, and at 3.58 eV all of them do, a spread of 0.36 eV. By axis, it is first reached at 3.27 eV across c and 3.58 eV along c.", "Up to 10 eV, the mean ε₂, smoothed by 0.1 eV, has peaks of 0.72 at 3.7 eV, 3.4 at 5.3 eV and 4.7 at 7.1 eV.", "Sunlight (AM1.5G) offers 2.3 mA/cm² above the band gap of 2.93 eV, of which a film 500 nm thick on a mirror, with no reflection at its front, absorbs 0.9. With only the radiative loss of a perfect absorber with that gap, a film's efficiency would be 2.2%.", "The order of its spins splits polarisations that the given structure makes alike, so the spread of the onsets is unsure, and the birefringence may owe something to that order.", "The remaining notes are on the crystal's structure and ground state.", "Without a U, the gap in r²SCAN of a compound with moments on an open d shell can be several times too narrow."]}, "run_times": {"this_property": ["HSE06 single point with band energies (30 atoms, 24 k-points, bands at 5 k-points, spin-polarised): 57 s on 16 vCPUs (AMD EPYC).", "r²SCAN single point with independent-particle optics (30 atoms, 108 k-points, 225 bands, k·p interpolation between the k-points, spin-polarised): 55 s on 16 vCPUs (AMD EPYC).", "r²SCAN single point with independent-particle optics (30 atoms, 108 k-points, 1 k-point for the optics, 52 empty bands, spin-polarised): 21 s on 16 vCPUs (AMD EPYC).", "Together these used 35 vCPU-minutes."]}}